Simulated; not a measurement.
{"formula": "La8CoNi2", "space_group": "C2/m", "property": "plasma frequency and Fermi velocity", "method": {"name": "r²SCAN", "program": "The DFT code and BoltzTraP2 26.3.1", "known_error": "In our tests on 28 metals, its plasma frequencies missed the measured ones by 13% in the median and were mostly too high, most of all in the magnets Fe and FeSn, at 1.7 and 2.6 times the measured."}, "notes": ["BoltzTraP2 interpolated the bands from 3597 irreducible k-points. The sums over the Fermi surface are at 300 K, without spin–orbit coupling. The plasma frequency is Drude's, unscreened. All electrons are taken to have one mean free path λ, which isn't calculated. Correlations that make electrons heavier are left out.", "These are the figures of the magnetic order that is given, and can change much with that order.", "The remaining notes are on the crystal's structure and ground state.", "r²SCAN puts the magnetic metals Cr, Fe and Co too low in energy beside many of their compounds, so one that has been made can seem unstable, most of all where that element is among its competing phases."], "caution": "The crystal's structure or ground state is in some doubt; see the notes after the results.", "values": {"plasma_frequency_eV": 1.94, "rms_fermi_velocity_1e5_m_per_s": 2.26, "resistivity_times_mean_free_path_1e-16_ohm_m2": 32.0, "lowest_plasma_frequency_eV": 1.66, "highest_plasma_frequency_eV": 2.24, "resistivity_times_mean_free_path_along_best_axis_1e-16_ohm_m2": 25.2, "resistivity_times_mean_free_path_along_worst_axis_1e-16_ohm_m2": 41.4, "spin_polarisation_of_current_percent": 5}, "structure": {"cell": {"a": 19.528, "b": 3.868, "c": 9.026, "beta": 93.48}, "sites": [["La", "4i", 0.1007, 0, 0.5467], ["La", "4i", 0.1547, 0, 0.9676], ["La", "4i", 0.2739, 0, 0.6677], ["La", "4i", 0.4883, 0, 0.8053], ["Co", "2a", 0, 0, 0], ["Ni", "4i", 0.33, 0, 0.27]], "relaxed_in": "r²SCAN", "starting_structure": "a calculated one from the Alexandria database"}, "ground_state": {"method": "r²SCAN", "program": "dft", "energy_above_hull_meV_per_atom": 39, "magnetic_order": "ferrimagnetic", "kind_of_order_is_decided_in_this_method": false}, "notes_on_the_results": {"notes": ["The plasma frequency is 2.24 eV along b, 1.88 at 5° from [10−1] and 1.66 at 29° from the normal to the ab plane, with a root mean square of 1.94.", "The resistivity times λ is 25.2 × 10⁻¹⁶ Ω m² along b, 33.5 at 5° from [10−1] and 41.4 at 29° from the normal to the ab plane, with a harmonic mean of 32.0.", "The mean plasma frequency is 1.41 eV for the majority spin and 1.33 eV for the minority spin, which add in squares. In these sums the two spins have 0.46 and 0.41 states per eV and atom, with root-mean-square velocities of 2.26 and 2.26 × 10⁵ m/s. With one relaxation time, the current's spin polarisation is 5%, in favour of the majority spin.", "The remaining notes are on the crystal's structure and ground state.", "The magnetic order is undecided, since the lowest states are too close to rank with confidence. DFT often gives a metal weak moments that the real one lacks, so this one's may not be real."]}, "run_times": {"this_property": ["r²SCAN single point with band energies, 16 runs (11 atoms, 270 k-points, spin-polarised): from 1.9 min (bands at 69 k-points) to 2.9 min (bands at 600 k-points) on 16 vCPUs (AMD EPYC), summing to 37 min.", "BoltzTraP2, band interpolation and Boltzmann transport, 4 runs (11 atoms): from 4 s (18 bands, 457 irreducible k-points) to 12 s (19 bands, 1,278 irreducible k-points) on 4 vCPUs (AMD EPYC), summing to 26 s.", "BoltzTraP2, band interpolation and Boltzmann transport (11 atoms, 19 bands, 3,597 irreducible k-points): 42 s on 32 vCPUs (AMD EPYC).", "Together these used 10 vCPU-hours."]}}